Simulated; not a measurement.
{"formula": "Ag2InGaSe4", "space_group": "I-4", "property": "surface energy and band edges", "of": {"face": "(1 0 1)", "terminations": ["Ag, with Se at 0.56 Å beneath it as cut", "Se, with Ga at 0.60 Å, Se at 1.23 Å and In at 1.94 Å beneath it as cut"]}, "method": {"name": "r²SCAN+rVV10 on a slab, with HSE06 for the band edges that are marked so", "program": "dft", "known_error": "In our tests on ten faces, ionisation energies were on average 0.4 eV off in HSE06 and 0.8 in r²SCAN, and up to 1.1 and 1.7 too low (MgO), and seven faces' affinities 0.3 and 0.4 eV off on average, and up to 0.9 and 1.2; the surface energy is untested."}, "notes": ["The cut breaks 7.7 Ag–Se (2.63 to 2.65 Å) and 2.6 Ga–Se (2.41 Å) bonds per nm², for the two new faces together.", "The slab's two sides differ, so its energy and stress are their means, and any pair of numbers is in the order of the terminations.", "The slab is bare and stoichiometric. A learned potential (PET-OMat) chose its cut and starting positions, from which r²SCAN+rVV10 relaxed it, with its middle held. A reconstruction may have been missed.", "The remaining notes are on the crystal's structure and ground state.", "r²SCAN+rVV10 puts Cu's and Ag's filled d levels too high, so such a compound's gap is typically 0.6 to 1.1 eV too narrow, and can close."], "caution": "Some of these results are doubtful; see the notes after them.", "structure": {"cell": {"a": 6.048, "c": 11.377}, "sites": [["Ag", "2a", 0, 0, 0], ["Ag", "2c", 0, 0.5, 0.25], ["In", "2b", 0, 0, 0.5], ["Ga", "2d", 0, 0.5, 0.75], ["Se", "8g", 0.2316, 0.2643, 0.6312]], "relaxed_in": "r²SCAN+rVV10", "starting_structure": "a calculated one from the Materials Project", "slab": {"atoms": 32, "thickness_A": 21.4, "surface_cell": {"a": 6.05, "b": 7.12, "gamma": 115.1}}}, "values": {"mean_surface_energy_J_per_m2": 0.47, "ionisation_energy_eV": [5.54, 5.72], "electron_affinity_eV": [4.93, 5.11], "ionisation_energy_hse06_eV": [5.86, 6.07], "electron_affinity_hse06_eV": [4.68, 4.89], "mean_tensile_surface_stress_averaged_over_directions_N_per_m": 0.2, "outer_atoms_move_out_from_slab_middle_A": [{"Ag": -0.95}, {"Se": -0.18}]}, "ground_state": {"method": "r²SCAN+rVV10", "program": "dft", "energy_above_hull_meV_per_atom": 1, "magnetic_order": "none"}, "notes_on_the_results": {"notes": ["Relaxing forms new Ag–Ag bonds of 2.89 Å.", "It moves Ag atoms by up to 1.2 Å, so the values are of a face that has rearranged, and may no longer end as it was cut.", "Another cut of this face gives 0.48 J/m², as the mean of its two sides."]}, "run_times": {"this_property": ["The learned potential PET-OMat, first guess at the structure, which DFT may not use (8 atoms): 8 s on 4 vCPUs (Intel Xeon).", "The learned potential PET-OMat, screening and relaxations of candidate slabs, 3 runs (at most 128 atoms): from 73 s (1 face) to 4.6 min (14 faces) on 16 vCPUs (Intel Xeon), summing to 7.0 min.", "r²SCAN+rVV10 single point, 21 runs: from 12 s (8 atoms, 170 k-points) to 11 min (128 atoms, 18 k-points, cell with vacuum) on 16 vCPUs (AMD EPYC), summing to 32 min.", "r²SCAN+rVV10 single point, 2 runs (8 atoms): 12 s (128 k-points) and 24 s (140 k-points) on 4 vCPUs (AMD EPYC).", "r²SCAN+rVV10 relaxation in a fixed cell, 8 runs (cell with vacuum): from 44 s (24 atoms, 16 k-points, 5 steps) to 4.5 min (64 atoms, 8 k-points, 6 steps) on 16 vCPUs (AMD EPYC), summing to 11 min.", "r²SCAN+rVV10 single point with band energies, 4 runs (cell with vacuum): from 56 s (32 atoms, 20 k-points, bands at 20 k-points) to 3.0 min (64 atoms, 10 k-points, bands at 17 k-points) on 16 vCPUs (AMD EPYC), summing to 6.6 min.", "r²SCAN+rVV10 single point with band energies, 2 runs (8 atoms, bands at 1 k-point): 11 s (75 k-points) and 12 s (5×5×5 k-mesh) on 4 vCPUs (AMD EPYC).", "HSE06 single point (8 atoms, 75 k-points): 16 s on 16 vCPUs (AMD EPYC).", "HSE06 single point, 4 runs (cell with vacuum): from 8.2 min (24 atoms, 9 k-points) to 15 min (40 atoms, 3 k-points) on 16 vCPUs (AMD EPYC), summing to 40 min.", "Together these used 26 vCPU-hours.", "These runs were for 5 cuts of its faces together."]}}